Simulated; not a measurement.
{"formula": "BaSnF6", "space_group": "R-3", "property": "vacancy", "of": {"defect": "Sn vacancy", "charge": 0}, "method": {"name": "r²SCAN supercell, relaxed in a fixed cell", "program": "dft", "known_error": "In 25 pure metals the vacancy's energy was 0.3 eV from the measured one on average and up to 1.1 eV off, and five vacancies other than O's in compounds with a gap were 0.2 to 1.1 eV too low; no alloy or metallic compound was checked, and of magnetic compounds only two oxides, whose O vacancies were 0.3 and 0.9 eV too high."}, "notes": ["It is in a supercell of 72 atoms that repeats every 10.5 Å.", "In the compound the chemical potential of Sn is at most its element's, and wherever it is lower, the vacancy costs less by as much.", "Only the neutral defect was calculated, though in a crystal with a gap a charged one may cost less.", "The values leave out spin–orbit coupling.", "The remaining notes are on the crystal's structure and ground state.", "The gap of a halide in r²SCAN is typically 25 to 35% too narrow, by our tests."], "caution": "Some of these results are doubtful; see the notes after them.", "structure": {"cell": {"a": 7.407, "c": 7.383}, "sites": [["Ba", "3a", 0, 0, 0], ["Sn", "3b", 0, 0, 0.5], ["F", "18f", 0.0669, 0.2346, 0.6657]], "relaxed_in": "r²SCAN", "starting_structure": "a calculated one from the Materials Project"}, "values": {"formation_energy_with_its_atom_put_in_its_element_eV": 16.28, "element_as": "grey Sn (space group Fd-3m)", "change_of_net_moment_muB": 0.0}, "ground_state": {"method": "r²SCAN", "program": "dft", "energy_above_hull_meV_per_atom": 0, "magnetic_order": "none"}, "notes_on_the_results": {"notes": ["With no atom moved, it would take 20.27 eV in a run without spin, and perhaps far less with spin.", "Relaxing moves the nearest atoms: 6 F by between 0.64 Å inwards and 0.91 Å outwards. The distances that shorten by 0.4 Å or more, to under 3.6 Å, are 2 F–Sn from 3.61 to 2.16 Å, 2 F–F from 2.69 to 1.41 Å, 2 F–F from 3.08 to 2.40 Å, 2 F–F from 3.08 to 2.54 Å, 2 F–F from 3.08 to 2.66 Å, 1 F–F from 3.95 to 2.67 Å and 13 more, which may include new bonds.", "The crystal's gap in r²SCAN is 6.38 eV, and the vacancy leaves 18.0 electrons in it, about 0.5 eV above the valence band (from 0.3 to 0.8 eV in this cell), and 4.0 empty states in it, about 3.2 eV above the valence band. Further filled levels lie up to about 0.3 eV above the valence band.", "One Ba lies 8.3 Å away, about as far as the supercell reaches, yet its bond to one F, which is 6.5 Å from the defect, goes from 2.92 to 2.80 Å. So the distortion may be that of the defect and its copies together, and a lone one's may differ. A learned potential (PET-OMat) gave DFT its first guess. It also pushed the atoms around this vacancy to look for other minima, and the lowest that it reached in that way led DFT to the form that counts. Such a search can miss a still lower one. Five further starting structures for DFT had a new bond or two between the vacancy's anions. Those gave no clearly lower form. Also relaxed: the same site from a starting structure with bonded anions, 0.06 eV higher (its largest move is F's 1.23 Å, its shortest new contact is F–F at 1.40 Å and its highest filled level lies about 1.7 eV above the valence band); the same site from a starting structure with bonded anions, 0.15 eV higher (its largest move is F's 1.35 Å, its shortest new contact is F–F at 1.40 Å and its highest filled level lies about 1.7 eV above the valence band); the same site from a starting structure with bonded anions, 0.35 eV higher (its largest move is F's 1.01 Å, its shortest new contact is F–F at 1.40 Å and its highest filled level lies about 2.0 eV above the valence band); the same site from a starting structure with bonded anions, 0.48 eV higher; the same site from its first guess, 0.56 eV higher."]}, "run_times": {"this_property": ["The learned potential PET-OMat, relaxations of a supercell with a vacancy (71 atoms, 1 defect position): 46 s on 16 vCPUs (Intel Xeon).", "r²SCAN relaxation in a fixed cell, 12 runs (9 k-points): from 18 s (71 atoms, 6 steps) to 1.8 min (71 atoms, 18 steps) on 16 vCPUs, summing to 13 min.", "r²SCAN single point, 21 runs (71 atoms): from 14 s (9 k-points) to 1.8 min (9 k-points, spin-polarised) on 16 vCPUs, summing to 16 min.", "r²SCAN single point, 2 runs (8 atoms): 8 s (81 k-points) and 22 s (243 k-points) on 4 vCPUs (AMD EPYC).", "Together these used 8.0 vCPU-hours.", "Its runs, timed or not, include those on the perfect crystal, but not any shared ones behind its element's energy."]}}